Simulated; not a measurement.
{"formula": "Na2NpPuCl8", "space_group": "P2/m", "property": "magnetic ground state among collinear orders", "method": {"name": "r²SCAN+rVV10", "program": "dft", "known_error": "On compounds of Ce, Yb and the actinides in our tests, it told rightly whether a magnet has a net moment or is an antiferromagnet in 29 of 41, and gave moments to 30 of 43 that have no magnetic order."}, "notes": ["The moments are spins alone, and a site's is that within a sphere whose radius is about 0.4 of its atom's shortest bond.", "A partly filled 5f shell has several states in r²SCAN, and a calculation can end in one that is up to 0.1 eV per atom above the lowest, with another gap and another ranking of the magnetic orders.", "The moments on neptunium and plutonium are the spins alone, without the orbital moment, which opposes the spin and is usually as large or larger. The real moments on neptunium and plutonium, and their order, may be quite different, or they may vanish. With five 5f electrons plutonium's real moment is about 1 μB at most, and with six it is zero, so a larger spin here doesn't mean a larger real moment.", "r²SCAN puts the filled 5f levels of neptunium and plutonium too high and the empty ones too low, so the real gap may be much wider than r²SCAN's, as it was by 1.5 to 2 eV in our tests of three dioxides."], "caution": "Some of these results are doubtful; see the notes after them.", "values": {"magnetic_order": "ferromagnetic", "kind_of_order_is_decided_in_this_method": false, "net_moment_μB_per_formula_unit": 9.0, "magnetisation_T": 0.31, "site_moments_μB": {"Np": 3.66, "Pu": 4.69}, "list_of_orders": [{"order": "spins opposed in none of the Np–Pu pairs at 4.25 Å, none of the Np–Np pairs at 6.23 Å and all at 6.39 Å", "energy_meV_per_magnetic_atom": -135}, {"order": "spins opposed in half of the Np–Pu pairs at 4.25 Å, none of the Np–Np pairs at 6.23 Å and none at 6.39 Å", "energy_meV_per_magnetic_atom": -84}, {"order": "spins opposed in all of the Np–Pu pairs at 4.25 Å, none of the Np–Np pairs at 6.23 Å and all at 6.39 Å", "energy_meV_per_magnetic_atom": -77}, {"order": "Np opposed to Pu (spins opposed in all of the Np–Pu pairs at 4.25 Å, none of the Np–Np pairs at 6.23 Å and none at 6.39 Å)", "energy_meV_per_magnetic_atom": -77}, {"order": "parallel spins", "energy_meV_per_magnetic_atom": 0}]}, "structure": {"cell": {"a": 6.231, "b": 8.491, "c": 6.393, "beta": 91.64}, "sites": [["Na", "2i", 0, 0.2507, 0], ["Np", "1g", 0.5, 0, 0.5], ["Pu", "1h", 0.5, 0.5, 0.5], ["Cl", "2m", 0.2381, 0, 0.1568], ["Cl", "2n", 0.2387, 0.5, 0.1625], ["Cl", "4o", 0.2673, 0.2508, 0.6545]], "relaxed_in": "r²SCAN+rVV10", "starting_structure": "a calculated one from the Alexandria database"}, "ground_state": {"method": "r²SCAN+rVV10", "program": "dft", "energy_above_hull_meV_per_atom": 75}, "notes_on_the_results": {"notes": ["By their coarse meshes of k-points, the list's energies can be several meV off.", "The magnetic order is undecided, since the runs disagree on how the lowest states rank. One of them has a net moment of 1.0 μB per formula unit, and the values are for another.", "This is the lowest state found from 12 collinear starts. The list's distances and energies, per Np or Pu atom, are from rougher runs with fewer k-points, on the structure relaxed from parallel spins. With the two compared states relaxed and with the full k-points, the best other state lies 131 meV per Np or Pu atom higher. The list leaves out further states, from −43 up.", "The rougher runs and the final ones disagree by far more than their k-points explain, so they probably reached different fillings of the orbitals. So the differences from parallel spins in the list aren't couplings of the spins, and the order is in doubt.", "Its bands and formation energy have no values with spin–orbit coupling, since the further runs for that didn't find the crystal's gap again, even without the coupling.", "The sizes of their spin moments in μB with the coupling, and in brackets without it, are: Np 3.51 (3.62), Pu 4.54 (4.72), net 8.73 (9.00) per formula unit."]}}